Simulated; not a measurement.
{"formula": "Sc3AlO6", "space_group": "R-3", "property": "surface energy and band edges", "of": {"face": "(1 0 -1 1)", "terminations": ["O, with Sc at 0.16 Å, O at 0.28 Å and Al at 0.54 Å beneath it as cut", "O, with Sc at 0.29 Å, O at 0.61 Å and ScO2 at 1.37 Å beneath it as cut"]}, "method": {"name": "r²SCAN on a slab", "program": "dft"}, "notes": ["The cut breaks 16.5 Sc–O (2.05 to 2.18 Å) and 2.7 Al–O (1.90 Å) bonds per nm², for the two new faces together.", "The slab's two sides differ, so its energy and stress are their means, and any pair of numbers is in the order of the terminations.", "The slab is bare and stoichiometric. A learned potential (PET-OMat) chose its cut.", "The remaining notes are on the crystal's structure and ground state.", "The gap in r²SCAN is typically 20 to 30% too narrow, by our tests."], "caution": "Some of these results are doubtful; see the notes after them.", "values": {"mean_surface_energy_J_per_m2": null, "ionisation_energy_eV": null, "electron_affinity_eV": null}, "structure": {"cell": {"a": 8.681, "c": 10.098}, "sites": [["Sc", "18f", 0.0423, 0.2679, 0.205], ["Al", "3a", 0, 0, 0], ["Al", "3b", 0, 0, 0.5], ["O", "18f", 0.0269, 0.1846, 0.8843], ["O", "18f", 0.0263, 0.202, 0.4011]], "relaxed_in": "r²SCAN", "starting_structure": "a calculated one from the Alexandria database", "slab": {"atoms": 60, "thickness_A": 18.1, "surface_cell": {"a": 6.04, "b": 6.04, "gamma": 91.9}}}, "ground_state": {"method": "r²SCAN", "program": "dft", "energy_above_hull_meV_per_atom": 0, "magnetic_order": "none"}, "notes_on_the_results": {"notes": ["As cut, the slab has an electric field inside, from a polar cut or from charge that passes between its sides, and it wasn't relaxed. Another termination of this face needn't have one. Such a field tilts a slab's levels, and makes its energy depend on its thickness. So its figures are unreliable, and none is given as a value."], "on_the_method": {"known_error": "None applies, since it gives no value."}}, "run_times": {"this_property": ["The learned potential PET-OMat, first guess at the structure, which DFT may not use (20 atoms): 10 s on 4 vCPUs (Intel Xeon).", "The learned potential PET-OMat, screening and relaxations of candidate slabs, 5 runs: from 1.9 min (at most 200 atoms, 1 face) to 5.2 min (at most 128 atoms, 13 faces) on 16 vCPUs, summing to 15 min.", "r²SCAN relaxation in a fixed cell, 6 runs (cell with vacuum): from 23 s (60 atoms, 6 k-points, 6 steps) to 65 s (120 atoms, 4 k-points, 9 steps) on 16 vCPUs, summing to 4.1 min.", "r²SCAN single point, 16 runs: from 11 s (60 atoms, 4 k-points, cell with vacuum) to 3.3 min (60 atoms, 81 k-points, cell with vacuum) on 16 vCPUs, summing to 16 min.", "r²SCAN single point, 4 runs: from 8 s (20 atoms, 4×4×4 k-mesh) to 20 s (20 atoms, 104 k-points) on 4 vCPUs, summing to 54 s.", "r²SCAN single point (200 atoms, 35 k-points, cell with vacuum): 10 min on 32 vCPUs (AMD EPYC).", "r²SCAN single point with band energies, 3 runs (cell with vacuum): from 84 s (100 atoms, 12 k-points, bands at 20 k-points) to 2.5 min (180 atoms, 8 k-points, bands at 11 k-points) on 16 vCPUs, summing to 6.2 min.", "r²SCAN single point with band energies, 2 runs (20 atoms, bands at 1 k-point): 6 s (3×3×3 k-mesh) and 6 s (32 k-points) on 4 vCPUs (AMD EPYC).", "HSE06 single point with band energies (20 atoms, 3×3×3 k-mesh, bands at 2 k-points): 17 s on 16 vCPUs (AMD EPYC).", "HSE06 single point (120 atoms, 2 k-points, cell with vacuum): 45 min on 32 vCPUs (AMD EPYC).", "HSE06 single point, 2 runs (4 k-points, cell with vacuum): 8.6 min (60 atoms) and 30 min (80 atoms) on 16 vCPUs (AMD EPYC).", "Together these used 51 vCPU-hours.", "These runs were for 5 cuts of its faces together."]}}